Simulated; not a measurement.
{"what": "Modifying a surface, as before an etch: O replaced by S, on bare amorphous InGaZnO₄", "coverage": "7 exchanges in the cell, which is 6.0 per nm²", "series": "The coverage changes, through 1, 2, 4, 7, 9 and 14 in the cell.", "method": "Plane-wave PAW DFT in our DFT code, with a smooth cutoff centred on 570 eV, a Γ-centred 2×2 mesh, a dipole correction, and Gaussian smearing of 0.02 eV, extrapolated to zero. Slabs and gases were relaxed in r²SCAN+rVV10. RPBE, rev-vdW-DF2 and HSE06 are single points on the r²SCAN+rVV10 structures and lattice, and of those only rev-vdW-DF2 has dispersion. The cell keeps the untreated lattice, so a modified layer can be strained. Energies have no zero-point, thermal or spin–orbit terms, and none is a barrier. Each slab's energy had a search for lower electronic states, spin-polarised ones included (a lighter one in HSE06). Each gas is the lowest of a few shapes, in each functional's own lowest spin, which needn't be the measured ground state.", "starting_surface": "Ga₁₂In₁₂Zn₁₂H₆O₅₁, over 116.4 Å². The slab was cut from a glass that the learned potential PET-MAD-S 1.6 quenched from the melt, and that r²SCAN+rVV10 relaxed to zero stress. Its lower part is held, and carries three split water molecules. That potential placed the water, and annealed the slab, and r²SCAN+rVV10 then chose among several forms. This is one patch of 1.2 nm² of one glass, whose sites differ from each other and from other patches'.", "search": "Basin hopping with short anneals, on the learned potentials PET-MAD-XS and PET-MAD-S (1.6), which have no spin, tried 7,280 structures, with the added atoms on the surface, in its bonds and beneath it. From the lowest, 200 more were tried on another learned potential. The lowest structures at a neighbouring coverage (after a further search) were also tried here, first on a learned potential. The surface's own atoms could move, but none was added or lost beyond the exchange, which fixes only the net composition. A structure didn't count if a molecule had come off, if two like added atoms had bonded, if one lay among the held atoms, or if it stood over 6 Å above the starting top. DFT calculated 20 of them and relaxed 14, with PET-MAD-S choosing the optimiser's steps. The lowest in this cell needn't be the real surface's form, nor one that it can reach.", "known_errors": "This surface's values haven't been checked against measurements. On elemental metals, r²SCAN+rVV10 overbound 14 measured adatoms by a mean 12% of their bonds (0.41 eV), and RPBE erred by 5%. Against nine measured enthalpies of reactions among main-group gases, the bare electronic energies were off by a mean 2% (0.16 eV) in r²SCAN+rVV10, 8% in RPBE, 5% in rev-vdW-DF2 and 2% in HSE06. Against four of tungsten's fluorides, which also lack spin–orbit coupling, r²SCAN+rVV10 overbound by a mean 7% (0.9 eV). Removal energies haven't been checked against measurements, and aren't etch rates. They can jump by several eV between coverages, with how well the hole heals. Of about 1,600 whose remaining atoms another calculation also reached, a fifth were over 10% lower with the rest in its lowest known form. RPBE's removal energies can be far below the others'. In one test each on Si, TiN and HfO₂, relaxing the slabs in RPBE at its own volume raised them by 1, 5 and 19% (up to 0.65 eV), which closed under a fifth of that difference. A second search, twice as hard and from another seed, ended over 0.05 eV a cell above or below the first in 3 of 78 plain overlayers, and in 33 of 76 rebuilt layers. Those 33 differed by a median 3% of the mean reaction energy (0.04 eV), and four by over 10%. On the same structures and one k-point, VASP differed from our DFT code by a mean 0.7% in both 173 reaction energies (0.01 eV) and 100 removal energies (0.03 eV). Lower structures can still have been missed. A rebuilt layer's shift of levels depends on the structure that its search ended in, which all the methods share. In 76 such layers a second search moved it by a mean 22% (0.24 eV) in r²SCAN+rVV10, and by up to 2 eV, with a change of sign. It moved 78 plain overlayers' shifts by a mean 4%, and seven of those by 0.05 to 0.5 eV.", "lowest_structure_in_r²SCAN+rVV10": "Back bonds broken in the cell, besides those of the atoms that were exchanged: 1. Added atoms that lie beneath a neighbour: 1. Atoms other than H, N, O, S and halogens that lie over 1.2 Å from the starting places that they best match: 2 Zn (up to 4.9 Å). New bonds among the surface's own atoms: 2 Zn–O.", "reaction_energies_eV (negative is downhill)": [{"reaction": "O(surface) + H₂S(g) → S(surface) + H₂O(g)", "mean_from_the_starting_surface": {"r²SCAN+rVV10": -1.05, "RPBE": -0.98, "rev-vdW-DF2": -1.03, "HSE06": -1.1}, "methods_on_its_sign": "they agree", "mean_from_4_to_7_in_the_cell": {"r²SCAN+rVV10": -0.84, "RPBE": -0.8, "rev-vdW-DF2": -0.85, "HSE06": -0.89}}, {"reaction": "O(surface) + 1/2 S₂(g) → S(surface) + 1/2 O₂(g)", "mean_from_the_starting_surface": {"r²SCAN+rVV10": 0.61, "RPBE": 0.62, "rev-vdW-DF2": 0.63, "HSE06": 0.57}, "methods_on_its_sign": "they agree"}], "the_modified_layer": {"about": "All in r²SCAN+rVV10, as means over each group. For the surface's own atoms, two numbers are the values before and after the modification. Bonds are judged by distance. A back bond joins two of the starting surface's atoms, other than H and terminal groups, and counts as broken once it's 25% longer or another atom has gone into it. ICOHP (more negative for a stronger covalent bond, and not a bond energy) and the bond order ICOBI come from our DFT code's own, still provisional projection, and compare only between bonds of the same elements. Bader's charges are left out where their basins are in doubt. Löwdin's depend on the projection, and show only trends.", "added_atoms": [{"atoms": "1 S, bonded to 1 Ga and 2 In", "height_over_those_Å": 1.16, "Bader_charge_e": -0.92, "Löwdin_charge_e": -0.32, "S–In": {"length_Å": 2.614, "range_Å": [2.56, 2.67], "ICOHP_eV": -3.38, "ICOBI": 0.54}, "S–Ga": {"length_Å": 2.255, "ICOHP_eV": -5.78, "ICOBI": 0.82}}, {"atoms": "1 S, bonded to 1 Ga, 1 In and 1 Zn", "height_over_those_Å": 1.18, "Bader_charge_e": -0.86, "Löwdin_charge_e": -0.4, "S–Ga": {"length_Å": 2.265, "ICOHP_eV": -6.0, "ICOBI": 0.84}, "S–In": {"length_Å": 2.441, "ICOHP_eV": -4.94, "ICOBI": 0.78}, "S–Zn": {"length_Å": 2.371, "ICOHP_eV": -1.55, "ICOBI": 0.27}}, {"atoms": "1 S, bonded to 3 Zn", "height_over_those_Å": 1.26, "Bader_charge_e": -0.9, "Löwdin_charge_e": -0.91, "S–Zn": {"length_Å": 2.269, "ICOHP_eV": -2.45, "ICOBI": 0.42}}, {"atoms": "1 S, bonded to 2 Ga", "height_over_those_Å": 1.16, "Bader_charge_e": -0.84, "Löwdin_charge_e": -0.29, "S–Ga": {"length_Å": 2.213, "range_Å": [2.17, 2.26], "ICOHP_eV": -6.35, "ICOBI": 0.97}}, {"atoms": "1 S, bonded to 1 Ga and 2 In, with at least one of those over 0.6 Å above it", "height_over_those_Å": -0.15, "Bader_charge_e": -1.01, "Löwdin_charge_e": -0.37, "S–In": {"length_Å": 2.517, "range_Å": [2.46, 2.58], "ICOHP_eV": -4.22, "ICOBI": 0.64}, "S–Ga": {"length_Å": 2.346, "ICOHP_eV": -4.84, "ICOBI": 0.69}}, {"atoms": "1 S, bonded to 2 Ga and 1 Zn", "height_over_those_Å": 1.33, "Bader_charge_e": -0.86, "Löwdin_charge_e": -0.41, "S–Zn": {"length_Å": 2.213, "ICOHP_eV": -2.4, "ICOBI": 0.42}, "S–Ga": {"length_Å": 2.327, "range_Å": [2.27, 2.38], "ICOHP_eV": -5.0, "ICOBI": 0.73}}, {"atoms": "1 S, bonded to 1 Ga and 1 In", "height_over_those_Å": 1.46, "Bader_charge_e": -0.83, "Löwdin_charge_e": -0.32, "S–In": {"length_Å": 2.405, "ICOHP_eV": -5.21, "ICOBI": 0.87}, "S–Ga": {"length_Å": 2.194, "ICOHP_eV": -6.68, "ICOBI": 1.02}}], "lowest_and_highest_added_atom_over_the_starting_top_Å": [-2.02, 0.81], "mean_distance_to_the_nearest_like_added_atom_Å": {"S": 3.7}, "the_surface's_atoms": [{"atoms": "3 Ga, bonded to 1 S of the added atoms", "rise_Å": 0.03, "Bader_charge_e": [1.93, 1.77], "change_of_Löwdin_charge_e": -0.22, "back_bonds_an_atom": {"before": 4.0, "kept": 3.0, "lost_in_the_exchange": 1.0}, "kept_back_bonds": {"to": "O", "length_Å": [1.868, 1.861], "ICOHP_eV": [-5.75, -5.89], "ICOBI": [0.605, 0.624]}}, {"atoms": "1 Ga, bonded to 2 S of the added atoms", "rise_Å": 0.42, "Bader_charge_e": [1.92, 1.57], "change_of_Löwdin_charge_e": -0.43, "back_bonds_an_atom": {"before": 4.0, "kept": 2.0, "lost_in_the_exchange": 2.0}, "kept_back_bonds": {"to": "O", "length_Å": [1.88, 1.917], "ICOHP_eV": [-5.37, -4.98], "ICOBI": [0.57, 0.553]}}, {"atoms": "1 Ga, bonded to 3 S of the added atoms", "rise_Å": 0.71, "Bader_charge_e": [1.89, 1.45], "change_of_Löwdin_charge_e": -0.52, "back_bonds_an_atom": {"before": 4.0, "kept": 1.0, "lost_in_the_exchange": 3.0}, "kept_back_bonds": {"to": "O", "length_Å": [1.923, 1.924], "ICOHP_eV": [-4.63, -4.46], "ICOBI": [0.5, 0.5]}}, {"atoms": "3 In, bonded to 1 S of the added atoms", "rise_Å": 0.03, "Bader_charge_e": [1.93, 1.84], "change_of_Löwdin_charge_e": -0.12, "back_bonds_an_atom": {"before": 4.7, "kept": 4.0, "lost_in_the_exchange": 0.7}, "kept_back_bonds": {"to": "O", "length_Å": [2.139, 2.172], "ICOHP_eV": [-4.04, -3.78], "ICOBI": [0.489, 0.456]}}, {"atoms": "1 In, bonded to 3 S of the added atoms", "rise_Å": 0.28, "Bader_charge_e": [1.84, 1.48], "change_of_Löwdin_charge_e": -0.51, "back_bonds_an_atom": {"before": 4.0, "kept": 1.0, "lost_in_the_exchange": 3.0}, "kept_back_bonds": {"to": "O", "length_Å": [2.077, 2.04], "ICOHP_eV": [-4.49, -4.79], "ICOBI": [0.555, 0.611]}}, {"atoms": "3 Zn, bonded to 1 S of the added atoms", "rise_Å": 0.02, "Bader_charge_e": [1.3, 1.18], "change_of_Löwdin_charge_e": -0.05, "back_bonds_an_atom": {"before": 3.3, "kept": 2.0, "lost_in_the_exchange": 1.3, "new": {"O": 0.7}}, "kept_back_bonds": {"to": "O", "length_Å": [1.995, 1.935], "ICOHP_eV": [-1.67, -1.86], "ICOBI": [0.219, 0.231]}}, {"atoms": "1 Zn, bonded to 2 S of the added atoms", "rise_Å": 0.46, "Bader_charge_e": [1.28, 1.09], "change_of_Löwdin_charge_e": -0.12, "back_bonds_an_atom": {"before": 3.0, "kept": 1.0, "broken": 1.0, "lost_in_the_exchange": 1.0, "new": {"O": 1.0}}, "kept_back_bonds": {"to": "O", "length_Å": [1.895, 1.94], "ICOHP_eV": [-1.99, -1.66], "ICOBI": [0.281, 0.217]}}], "broken_back_bonds_in_the_cell": 1}, "levels_eV": {"about": "The edges are the highest filled and lowest empty levels on the mesh, from the vacuum over the top face. The whole slab's are often states of its untreated back, so the upper half's take only levels with a third or more of their weight above about the starting slab's middle, and can jump by 1 eV or more as a level crosses that share. They are a thin slab's, which may be surface states, and aren't the bulk's ionisation energy or electron affinity.", "edges": {"r²SCAN+rVV10": {"before": {"whole_slab": [-7.22, -5.3], "upper_half": [-7.22, -5.3]}, "after": {"whole_slab": [-6.77, -5.09], "upper_half": [-6.77, -5.09]}}, "HSE06": {"before": {"whole_slab": [-8.01, -4.99], "upper_half": [-8.01, -4.99]}, "after": {"whole_slab": [-7.25, -4.8], "upper_half": [-7.25, -4.8]}}}, "rise_of_the_vacuum_level_over_the_held_atoms'_potential": {"r²SCAN+rVV10": -0.06, "RPBE": -0.03, "rev-vdW-DF2": -0.16, "HSE06": -0.07}}, "other_structures": {"others_that_r²SCAN+rVV10_relaxed_to_within_0.01_to_0.2_eV_a_cell": 1, "some_with_other_sites_or_bonds (which needn't be the next lowest)": [{"r²SCAN+rVV10_energy_above_this_one_eV_a_cell": 0.13, "added_atoms": "2 S bonded to 1 Ga, 1 In and 1 Zn; 1 S bonded to 1 Ga and 1 In; 1 S bonded to 1 Ga and 2 In, with at least one of those over 0.6 Å above it; 1 S bonded to 2 Ga; 1 S bonded to 2 Ga and 1 Zn; 1 S bonded to 3 Zn. Broken bonds of the surface's own: 2. New ones: 3."}, {"r²SCAN+rVV10_energy_above_this_one_eV_a_cell": 1.47, "added_atoms": "2 S bonded to 1 Ga and 1 In; 2 S bonded to 2 Ga and 1 Zn; 1 S bonded to 1 Ga, 1 In and 1 Zn; 1 S bonded to 2 Ga; 1 S bonded to 3 Zn. Broken bonds of the surface's own: 0."}]}, "structure": {"about": "Relaxed in r²SCAN+rVV10, in Cartesian Å, and without its 52 deepest atoms.", "cell": [[10.829, 0.0, 0.0], [0.318, 10.751, 0.0], [0.0, 0.0, 31.0]], "added": ["S 10.75 3.39 14.16", "S 9.74 7.13 13.75", "S 5.90 7.40 13.24", "S 3.99 2.67 12.91", "S 3.26 9.42 12.34", "S 1.25 5.12 11.38", "S 8.74 1.27 11.33"], "others": ["Ga 10.27 5.10 12.87", "In 1.59 2.84 12.52", "Ga 7.78 6.58 12.52", "O 8.53 4.92 12.07", "Zn 4.18 0.54 11.88", "Zn 9.90 8.30 11.88", "Ga 6.45 8.90 11.65", "O 6.31 10.70 11.52", "O 8.09 7.90 11.11", "Ga 8.11 3.41 11.08", "Zn 1.65 10.32 11.06", "O 1.16 1.48 11.06", "Ga 4.53 3.28 10.79", "O 6.35 3.12 10.73", "O 10.92 9.21 10.69", "Zn 3.85 8.61 10.31", "O 5.74 8.40 10.01", "O 4.23 1.59 9.97", "In 6.56 1.13 9.80", "In 10.52 1.96 9.63", "O 4.14 4.56 9.57", "O 9.07 3.55 9.46", "O 2.68 10.28 9.29", "O 7.19 5.72 9.21", "In 2.30 5.51 9.19", "Ga 7.12 7.56 9.15", "Ga 10.28 9.26 9.00", "O 3.22 7.38 8.92", "Ga 2.83 1.25 8.77", "O 10.00 0.26 8.47", "O 1.42 2.46 8.45", "Ga 8.70 5.02 8.44", "O 8.78 8.28 8.37", "Zn 5.71 4.54 8.36"]}, "second_search": {"method": "A random sample of series was searched again, twice as hard and from another seed, with the same DFT. The rest of this record is the first search's.", "lowest_structure_in_r²SCAN+rVV10": "Back bonds broken in the cell, besides those of the atoms that were exchanged: 1. Added atoms that lie beneath a neighbour: 1. Atoms other than H, N, O, S and halogens that lie over 1.2 Å from the starting places that they best match: 2 Zn (up to 4.9 Å). New bonds among the surface's own atoms: 2 Zn–O.", "mean_energy_of O(surface) + H₂S(g) → S(surface) + H₂O(g), eV": {"r²SCAN+rVV10": -1.05, "RPBE": -0.98, "rev-vdW-DF2": -1.03}, "rise_of_the_vacuum_level_eV": {"r²SCAN+rVV10": -0.06, "RPBE": -0.03, "rev-vdW-DF2": -0.17}}, "run_times": ["r²SCAN+rVV10 relaxation of the starting surface in our DFT code, with other functionals' single points (93 atoms): 1,005 s on 16 vCPUs (Intel Xeon).", "r²SCAN+rVV10 relaxations of a gas in our DFT code, with other functionals' single points, 4 runs (2 to 3 atoms): 143 to 800 s each on 8 vCPUs (AMD EPYC).", "relaxations with the treatment undone, on the learned potential PET-MAD-S (1.6): 160 s on 16 vCPUs (Intel Xeon).", "HSE06 single points in our DFT code, from r²SCAN+rVV10's states (93 atoms): 36 s on one H200.", "basin hopping on the learned potentials PET-MAD-XS and PET-MAD-S (1.6), 5 runs (93 atoms): 1,394 to 2,711 s each on 16 vCPUs (AMD EPYC).", "random changes to structures, with no calculation, 2 runs: 5 to 6 s each on 4 vCPUs (Intel Xeon).", "relaxations with a learned potential, and not DFT, 3 runs (93 atoms): 3 to 35 s each on one shared H100.", "r²SCAN+rVV10 relaxations of a coverage's candidates in our DFT code, with other functionals' single points, 2 runs (93 atoms): 3,946 to 4,855 s each on 16 vCPUs (AMD EPYC 9755, Intel Xeon 6975P-C).", "HSE06 single points in our DFT code, from r²SCAN+rVV10's states (93 atoms): 1,281 s on 32 vCPUs (Intel Xeon)."]}